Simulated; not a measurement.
{"property": "formation energy and charge levels of a defect in a 2D semiconductor or insulator", "host": "monolayer h-BN (honeycomb)", "formula": "BN", "defect": "C on a site of N", "symbol": "C_N", "series": ["Atoms on a site of N, in monolayer h-BN, with what is put in changing", "Monolayers with C on the site of an anion, with the host changing"], "method": "Plane-wave PAW DFT in our DFT code, on a free-standing monolayer that repeats only in its plane, with no symmetry and no vibrations. r²SCAN+rVV10 made 55 rough relaxations in a cell of 50 sites at one k-point, from different sites, remade bonds, random moves and net spins, and from the lowest neutral shapes among 120 relaxations in the learned potential PET-MAD and in another. r²SCAN+rVV10 relaxed the lowest few at each charge in the main cell of 162 sites at Γ, and HSE06, which has no dispersion here, relaxed the lowest few of those, and each charge's shape at the next. r²SCAN+rVV10 also tried HSE06's lowest. rev-vdW-DF2 relaxed only r²SCAN+rVV10's lowest, or failing that HSE06's. Each of these three functionals has its own lattice, which is held. Forces were brought under 0.025 eV/Å. The charges from −2 to +2 were tried. The screened hybrid is a single point on HSE06's structure. It is r²SCAN with a share of exact exchange that follows the sheet's calculated screening, from 18% at short range to 100% at long range. Spin–orbit coupling is only in the values that name it, which are single points with any moment along the normal. Each listed charge's lowest state in the main cell was tested by our DFT code's search for lower electronic states. A charged cell is corrected to a lone defect by our own form of the dielectric-slab correction (after Komsa and others, Phys. Rev. X 4, 031044), with r²SCAN+rVV10's static polarisabilities and the far atoms' potentials.", "lab_check_and_known_error": "This kind missed its lab check for levels, sites and ionisation energies, and passed it for the type of doping. The levels were measured by tunnelling in Mo and W dichalcogenides on substrates, while these sheets are free, and are themselves uncertain by 0.1 to 0.35 eV. With spin–orbit shifts added, HSE06's one-electron levels missed 21 measured depths by 0.30 eV on average (14% of the gap, against a mark of 10%), mostly by being shallower, and ordered 87% of clearly different pairs rightly. Its charge transition levels missed 12 by 0.29 eV (15%), the screened hybrid's by 0.27 (14%), and both ordered only 55% rightly. HSE06 had the measured type of doping in 24 of 26 cases, and the site, shape or spin in 10 of 14, some of them measured on thicker crystals, and two hosts' ionisation energies missed by 3% on average. Before doubtful measurements were set aside those were 25 of 29, 10 of 15 and, for three hosts, 6%. No formation energy was checked against a measurement. In r²SCAN+rVV10, and mostly in Mo and W dichalcogenides, a cell about twice as large moved formation energies and levels by 0.02 eV on average (under 1% of the mean energy or gap), though a shallow carrier's can move by 0.2. In that functional VASP repeated 49 formation energies to 0.02 eV on average (0.7% of their mean size), and 99 levels to under 0.01 eV (0.3% of the gap). In 59 cases from across this kind, a search with three times the starts found an HSE06 state that was over 0.1 eV lower (4% of a typical gap) at 10 of 195 charges, by up to 0.85 eV, though at none in a Mo or W dichalcogenide.", "definitions": "A defect counts as named while its guests stay near their sites and no other atom leaves its own by most of a bond. Other defects of the same atoms, such as swaps, weren't searched in full. Charge transition levels are thermodynamic, between the lowest shapes and spins found at each charge, and include the weakly screened energy of charging a sheet in vacuum. Of the band gaps, only the screened hybrid's and G₀W₀'s have that energy too, so a level just beyond another method's edge (a negative depth) can be inside a free sheet's gap. The screened hybrid's depths can be a few tenths of an eV too large, as its gap is mostly wider than G₀W₀'s and lacks spin–orbit coupling. A substrate or a dielectric would narrow the gap, and make donors and acceptors shallower. A carrier spreads over the cell if its mean weight on the outer half of the atoms is over 60% of that on all. A charge that is only such a carrier isn't counted, and a method that doesn't hold a charge has no value for its levels. A defect that is positive at mid-gap acts as a donor, and one that is negative as an acceptor, while a neutral one may still be a deep trap. There two charges are given where a level lies within 0.1 eV, and a neutral defect's spread carrier counts as given up. The screening length is 2π times the in-plane polarisability. One-electron levels are Kohn–Sham eigenvalues above that method's valence band, aligned by the far atoms with no charge correction. They're among the ten bands on either side of the last filled one, less those that spread over the cell. Without spin or spin–orbit coupling each holds two electrons. HSE06's solid reservoirs have r²SCAN+rVV10's cells, which are scaled to its own minimum unless they hold layers, chains or molecules. In a limit that is rich in one of the host's elements, the monolayer sets the other's, and no further compound is considered. A method in which the monolayer is unstable against its elements has no such limits. Heights count from the bent sheet, and nearest atoms are in Å from the defect's middle, with z along the normal. Moments are Hirshfeld's. A small v is a vacancy.", "notes": ["The bottom of this sheet's conduction band is a weakly bound state near the vacuum level, so depths from it are less sure.", "At the charge +2, r²SCAN+rVV10 didn't hold a further hole at the defect.", "At the charge -2, r²SCAN+rVV10 didn't hold a further electron at the defect."], "host_values": {"lattice_constants_Å": {"HSE06": [2.495], "r²SCAN+rVV10": [2.499], "rev-vdW-DF2": [2.509]}, "bonds_in_HSE06_Å": {"B–N": [1.44]}, "band_gap_eV": {"HSE06": 5.67, "screened hybrid": 7.72, "r²SCAN+rVV10": 5.21, "rev-vdW-DF2": 4.36, "r²SCAN+rVV10 with spin–orbit coupling": 5.21, "G₀W₀ from r²SCAN, on HSE06's structure": 7.34}, "valence_band_from_the_vacuum_eV": {"HSE06": -6.57, "screened hybrid": -7.85, "r²SCAN+rVV10": -6.04, "rev-vdW-DF2": -5.97, "r²SCAN+rVV10 with spin–orbit coupling": -6.04}, "static_screening_length_in_r²SCAN+rVV10_Å": 8.6, "formation_energy_eV_per_formula_unit": {"HSE06": -2.67, "r²SCAN+rVV10": -2.69, "rev-vdW-DF2": -2.55}}, "formation_energy_when_neutral_eV": {"from graphite and N₂ gas": {"HSE06": 4.41, "r²SCAN+rVV10": 4.47, "rev-vdW-DF2": 4.37}, "on the two limits": "They are lower bounds, since a guest's own compounds with the host's elements may form first, which can raise them by several eV.", "B-rich, with C from graphite": {"HSE06": 1.74, "r²SCAN+rVV10": 1.79, "rev-vdW-DF2": 1.82}, "N-rich, with C from graphite": {"HSE06": 4.41, "r²SCAN+rVV10": 4.47, "rev-vdW-DF2": 4.37}}, "charge_with_the_Fermi_level_at_mid_gap": {"HSE06": "0", "screened hybrid": "0", "r²SCAN+rVV10": "0 or -1", "rev-vdW-DF2": "0 or -1"}, "charges_stable_within_the_gap": {"HSE06": [0, -1], "screened hybrid": [1, 0, -1]}, "charge_transition_levels": [{"transition": "(+1/0)", "caution": "Some of these results are doubtful; see the notes after them.", "from_the_vacuum_eV": {"HSE06": -7.07, "screened hybrid": -7.48, "r²SCAN+rVV10": -6.69, "rev-vdW-DF2": -6.48, "r²SCAN+rVV10 with spin–orbit coupling": -6.69}, "above_the_valence_band_eV": {"HSE06": -0.51, "screened hybrid": 0.36, "r²SCAN+rVV10": -0.65, "rev-vdW-DF2": -0.5, "r²SCAN+rVV10 with spin–orbit coupling": -0.65}, "below_the_conduction_band_eV": {"HSE06": 6.17, "screened hybrid": 7.36, "r²SCAN+rVV10": 5.86, "rev-vdW-DF2": 4.87, "r²SCAN+rVV10 with spin–orbit coupling": 5.86}, "notes_on_the_results": {"caution": ["At the charge +1 the carrier is lower when spread over the cell in r²SCAN+rVV10, where a higher state that holds it is counted."]}}, {"transition": "(0/-1)", "from_the_vacuum_eV": {"HSE06": -3.5, "screened hybrid": -3.51, "r²SCAN+rVV10": -3.49, "rev-vdW-DF2": -3.76, "r²SCAN+rVV10 with spin–orbit coupling": -3.49}, "above_the_valence_band_eV": {"HSE06": 3.07, "screened hybrid": 4.33, "r²SCAN+rVV10": 2.56, "rev-vdW-DF2": 2.21, "r²SCAN+rVV10 with spin–orbit coupling": 2.56}, "below_the_conduction_band_eV": {"HSE06": 2.6, "screened hybrid": 3.39, "r²SCAN+rVV10": 2.65, "rev-vdW-DF2": 2.15, "r²SCAN+rVV10 with spin–orbit coupling": 2.65}}], "agreement_of_the_methods": "HSE06, r²SCAN+rVV10 and rev-vdW-DF2 agree on the sign of the formation energy from the elements, and span 0.10 eV, or 2% of the largest. HSE06, screened hybrid, r²SCAN+rVV10 and rev-vdW-DF2 agree on its charge at mid-gap, though a level lies close to there. From the vacuum, the 4 functionals' (+1/0) levels span 1.00 eV, or 18% of HSE06's gap. From the vacuum, the 4 functionals' (0/-1) levels span 0.27 eV, or 5% of HSE06's gap.", "states": [{"charge": 1, "method": "HSE06", "net_spin_μB": 0, "structure": "One C lies on a site of N, with 3 B at 1.53 Å.", "Bader_charges_e": ["C -1.89"], "one_electron_levels_in_the_gap_eV": {"HSE06": ["0.35: empty, 42% on C, 38% on N, 20% on B"], "r²SCAN+rVV10 with spin–orbit coupling": ["0.15 (×2): empty"]}, "charge_correction_eV": 0.86, "nearest_atoms": ["C 0.00 0.00 -0.02", "B 0.00 -1.53 -0.03", "B -1.33 0.77 -0.02", "B 1.33 0.77 -0.01", "N -1.27 2.18 -0.01", "N 1.26 -2.19 -0.02", "N 2.53 0.01 -0.01", "N 1.27 2.18 -0.01", "N -2.53 0.01 -0.02", "N -1.26 -2.19 -0.03", "B 2.51 -1.45 -0.02", "B 0.00 2.89 0.00", "B -2.51 -1.45 -0.03"]}, {"charge": 0, "method": "HSE06", "net_spin_μB": 1, "structure": "One C lies on a site of N, with 3 B at 1.51 Å.", "largest_moments_μB": ["C 0.52", "B 0.08", "B 0.08", "B 0.08"], "Bader_charges_e": ["C -2.13"], "one_electron_levels_in_the_gap_eV": {"HSE06": ["0.22: up, filled, 54% on N, 29% on C, 16% on B", "2.44: down, empty, 45% on C, 35% on B, 19% on N"], "r²SCAN+rVV10 with spin–orbit coupling": ["0.17: filled", "1.62: empty"]}, "nearest_atoms": ["C 0.00 0.00 -0.13", "B 0.00 -1.51 -0.09", "B -1.31 0.75 -0.12", "B 1.31 0.75 -0.12", "N -1.27 2.19 -0.12", "N 1.26 -2.19 -0.07", "N 2.53 0.01 -0.09", "N -2.53 0.01 -0.10", "N 1.27 2.19 -0.11", "N -1.26 -2.19 -0.07", "B 2.50 -1.44 -0.07", "B 0.00 2.89 -0.11", "B -2.50 -1.44 -0.08"]}, {"charge": -1, "method": "HSE06", "net_spin_μB": 0, "structure": "One C lies on a site of N, with 3 B at 1.46 Å.", "Bader_charges_e": ["C -2.64"], "one_electron_levels_in_the_gap_eV": {"HSE06": ["0.17 (×2): filled, 39% on B, 32% on C, 28% on N", "0.45: filled, 85% on N, 15% on B", "2.41: filled, 45% on C, 35% on B, 20% on N"], "r²SCAN+rVV10 with spin–orbit coupling": ["0.00 (×4): filled", "0.34 (×4): filled", "0.44 (×2): filled", "2.23 (×2): filled"]}, "charge_correction_eV": 0.9, "nearest_atoms": ["C 0.00 0.00 -0.09", "B 0.00 -1.46 -0.07", "B -1.26 0.73 -0.08", "B 1.26 0.73 -0.07", "N -1.27 2.19 -0.07", "N 1.27 -2.19 -0.04", "N 2.53 0.00 -0.05", "N 1.27 2.19 -0.06", "N -2.53 0.00 -0.07", "N -1.27 -2.19 -0.06", "B 2.49 -1.44 -0.04", "B 0.00 2.88 -0.06", "B -2.49 -1.44 -0.06"]}], "run_times": ["r²SCAN+rVV10 single point in our DFT code (50 atoms): 9 s on 4 vCPUs (AMD EPYC).", "r²SCAN+rVV10 rough relaxations of the search, up to eight in turn, in our DFT code, 13 runs (50 atoms): 15 to 2,876 s each on 4 vCPUs (AMD EPYC, Intel Xeon).", "relaxations with a learned potential, and not DFT (50 atoms): 9 s on one shared H100.", "relaxations with the learned potential PET-MAD, and not DFT (50 atoms): 64 s on 16 vCPUs (Intel Xeon).", "r²SCAN+rVV10 single point in our DFT code, 5 runs (162 atoms): 24 to 48 s each on 16 vCPUs (AMD EPYC).", "r²SCAN+rVV10 relaxation in our DFT code, 5 runs (162 atoms): 42 to 1,428 s each on 16 vCPUs (AMD EPYC).", "HSE06 single point in our DFT code (162 atoms): 16 s on one H200.", "HSE06 relaxation in our DFT code, 3 runs (162 atoms): 277 to 327 s each on 16 vCPUs (AMD EPYC).", "HSE06 search for a lower electronic state in our DFT code, 3 runs (162 atoms): 30 to 55 s each on one H200.", "r²SCAN+rVV10 search for a lower electronic state in our DFT code, 3 runs (162 atoms): 86 to 237 s each on 16 vCPUs (AMD EPYC).", "screened hybrid single point in our DFT code (162 atoms): 33 s on one H200.", "screened hybrid single point with a search for a lower electronic state in our DFT code, 3 runs (162 atoms): 39 to 74 s each on one H200.", "rev-vdW-DF2 single point in our DFT code (162 atoms): 27 s on 16 vCPUs (AMD EPYC).", "rev-vdW-DF2 relaxation with a search for a lower electronic state in our DFT code, 3 runs (162 atoms): 37 to 118 s each on 16 vCPUs (AMD EPYC).", "r²SCAN+rVV10 spin–orbit single point in our DFT code (162 atoms): 14 s on one H200.", "r²SCAN+rVV10 spin–orbit single point with a search for a lower electronic state in our DFT code, 3 runs (162 atoms): 12 to 19 s each on one H200."]}